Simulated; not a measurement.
{"formula": "Na2Sn(BO3)2", "space_group": "R-3", "property": "electric field gradients and quadrupole couplings", "method": {"name": "r²SCAN", "program": "dft", "known_error": "In our tests on 74 crystals, 83 quadrupole couplings of various elements lay typically 10% from the measured ones, and within 25% four times in five, though small ones can be far off."}, "notes": ["The gradients are for atoms at rest. Vzz is the tensor's principal value of largest size. A coupling is the size of eQVzz/h, for the isotope's tabulated quadrupole moment Q (Stone, IAEA, INDC(NDS)-0833, 2021).", "Spin–orbit coupling is left out, which can move the gradients at and beside Sn. In our tests it moved some heavy elements' by next to nothing, and Bi's in Bi₂Se₃ by over half.", "The remaining notes are on the crystal's structure and ground state.", "The gap in r²SCAN is typically 20 to 30% too narrow, by our tests."], "caution": "Some of these results are doubtful; see the notes after them.", "values": {"sites": {"Na": {"Vzz_1e21_V_per_m2": -0.014, "asymmetry": 0.0, "isotope": "23Na", "quadrupole_coupling_size_MHz": 0.034, "highest_NQR_line_MHz": 0.017}, "Sn": {"Vzz_1e21_V_per_m2": -1.06, "asymmetry": 0.0}, "B": {"Vzz_1e21_V_per_m2": 2.8, "asymmetry": 0.0, "Vzz_axis": "along c", "isotope": "11B", "quadrupole_coupling_size_MHz": 2.75, "highest_NQR_line_MHz": 1.37}, "O": {"Vzz_1e21_V_per_m2": -8.1, "asymmetry": 0.96, "isotope": "17O", "quadrupole_coupling_size_MHz": 5.01, "highest_NQR_line_MHz": 1.33}}}, "structure": {"cell": {"a": 4.972, "c": 16.571}, "sites": [["Na", "6c", 0, 0, 0.1933], ["Sn", "3a", 0, 0, 0], ["B", "6c", 0, 0, 0.4056], ["O", "18f", 0.0313, 0.4239, 0.2581]], "relaxed_in": "r²SCAN", "starting_structure": "a calculated one, made by putting other elements into a structure from the Materials Project or the Crystallography Open Database and relaxing it with the learned potential PET-OMat"}, "ground_state": {"method": "r²SCAN", "program": "dft", "energy_above_hull_meV_per_atom": 0, "magnetic_order": "none"}, "notes_on_the_results": {"notes": ["By Löwdin's projections, B's p orbital along the axis of Vzz holds 0.52 electrons, and the two across it 0.64 each on average. These counts move charge from anions to cations, so they compare only between sites with like neighbours, and to about 0.03 electron. In our tests an imbalance of under 0.2 electron followed the gradient poorly.", "Where the asymmetry is near 1, Vzz's sign and axis say little."]}, "run_times": {"this_property": ["r²SCAN single point with electric field gradients (11 atoms, 400 k-points): 4 s on 4 vCPUs (AMD EPYC).", "r²SCAN single point (11 atoms, 400 k-points): 13 s on 4 vCPUs (Intel Xeon).", "Together these used 68 vCPU-seconds."]}}